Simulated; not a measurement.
{"formula": "LaNbO4", "space_group": "I4_1/a", "property": "point defect", "of": {"defect": "Cl on O's site"}, "method": {"name": "r²SCAN supercell at one k-point, searched from several starting structures in PBEsol, relaxed in VASP, given its energies by single points in our DFT code, corrected for its size, and set against HSE06's band edges", "program": "VASP 6.6.1 for the supercells' structures, with our DFT code for their energies, our DFT code for the band edges and the permittivity, and pydefect 0.10.1 for the correction", "known_error": "Twenty donors' levels were 0.15 eV from measured ones on average, but the seven deeper than 0.1 eV were 0.4 off and the worst 1.4; formation energies were 0.5 eV off for Schottky and Frenkel pairs, nearly all in halides, and a like calculation of neutral oxygen vacancies was 0.8 eV off. All those tests but the oxygen vacancies' had VASP's energies for the supercells, and not our DFT code's. The cells weren't relaxed again in our DFT code, which would usually change the energies only slightly. A capture's relaxation and emission peak are more sensitive to that."}, "notes": ["Charges from +1 to −3 were calculated, in a supercell of 60 atoms whose images lie 10.3 Å apart. There, at one mean-value k-point, away from Γ, VASP relaxed 15 defect structures with PBEsol, and then, with r²SCAN, the best at each charge that the defect held. A relaxation stops, often at its first step in the second functional, once it is predicted to gain under 4 meV more in the first or 8 meV in the second, and that gain is counted. One that runs out of steps may have up to 50 meV left. The size correction (after Kumagai and Oba) uses a static permittivity of 13.6 to 18.4 by axis.", "Only the nearest neighbours are listed, so longer bonds may be left out. In such a compound of Nb, HSE06's gap may be too wide as well as too narrow, and the levels' depths err with it. The edges' error also passes into the formation energies of charged states, and of those with a shallow or localised carrier.", "The remaining notes are on the crystal's structure and ground state.", "In a wide-gap oxide of Ti, V, Nb, Ta, Mo or W, the gap in r²SCAN is typically 0 to 15% below the measured edge of absorption, by our tests."], "caution": "Some of these results are doubtful; see the notes after them.", "values": {"host_band_gap_eV": 5.78, "stable_charges": [1, 0], "further_charges_may_be_stable": true, "transition_levels": [{"charges": "+1/0", "above_valence_band_eV": 4.27, "below_conduction_band_eV": 1.51}], "formation_energy_with_fermi_level_at_valence_band_top_eV": {"+1": -2.15, "0": 2.12}, "formation_energy_with_fermi_level_in_mid_gap_eV": 0.74, "growth_for_these_energies": {"favours_the_defect": "most", "chemical_potentials_from_elements_at_0_K_eV": {"Cl": -2.13, "O": -3.69}, "in_equilibrium_with": ["solid LaCl₃ from the Materials Project", "solid LaNb₃O₆ from our own calculations"]}, "unpaired_electrons": {"+1": 0, "0": 1}, "capture_of_a_carrier": {"charge_before": 0, "captures": "hole", "zero_phonon_line_eV": 4.27, "relaxation_energy_eV": 0.99, "mean_phonon_energy_meV": 69, "huang_rhys_factor": 14.4, "classical_barrier_to_nonradiative_capture_eV": 2.71, "emission_peak_if_radiative_eV": 3.28, "emission_width_at_300_K_eV": 0.66}}, "structure": {"origin_choice": 2, "cell": {"a": 5.406, "c": 11.625}, "sites": [["La", "4a", 0, 0.25, 0.125], ["Nb", "4b", 0, 0.25, 0.625], ["O", "16f", 0.1609, 0.0067, 0.7109]], "relaxed_in": "r²SCAN", "starting_structure": "a calculated one from the Materials Project"}, "ground_state": {"method": "r²SCAN", "program": "our DFT code", "energy_above_hull_meV_per_atom": 0, "magnetic_order": "none"}, "notes_on_the_results": {"notes": ["Aligned by the mean electrostatic potential, HSE06's valence-band top lies 0.69 eV below r²SCAN's, and its conduction-band bottom 0.45 eV above r²SCAN's, whose gap is 4.63 eV with the supercell's settings. Unless it is said below, a deep level stays put while those edges move, so its depth changes by that edge's shift.", "The formation energies and levels are from single points in our DFT code with r²SCAN, at the same k-point, on the structures that VASP relaxed: the perfect cell's and the defect's at charges of +1, 0, −1, −2 and −3. The elements' energies are our DFT code's too, as the chemical potentials are. The structures, the spins, the orbitals that decide which states count and the relaxation that follows a capture are VASP's. So are r²SCAN's own gap and band edges above, and the energy by which the perfect crystal traps a carrier, which therefore compares only roughly with the energies here.", "At a charge of +1, it has 2 Nb at 2.45 to 2.97 Å, 2 La at 2.80 Å and 3 O at 2.91 to 2.94 Å, where O had 2 Nb at 1.87 to 2.95 Å, 2 La at 2.51 Å and 3 O at 2.85 to 2.94 Å, and one Nb atom has moved 0.8 Å away from the defect's site. At a charge of 0, with one unpaired electron and 85% of the atoms' spin on one Nb, it has 2 Nb at 2.45 to 2.95 Å, 2 La at 2.80 Å and 3 O at 2.90 to 2.96 Å, where O had 2 Nb at 1.87 to 2.95 Å, 2 La at 2.51 Å and 3 O at 2.85 to 2.94 Å, and one Nb atom has moved 0.8 Å away from the defect's site. At a charge of −2, with one unpaired electron and 77% of the atoms' spin on two Nb, it has 2 Nb at 2.59 to 2.95 Å, 2 La at 2.83 to 2.92 Å and 8 O at 2.89 to 3.15 Å, where O had 2 Nb at 1.87 to 2.95 Å, 2 La at 2.51 Å and 8 O at 2.85 to 3.15 Å, and lies 0.4 Å off the site, and one Nb atom has moved 1.1 Å away from the defect's site. At a charge of −3, it has 2 Nb at 2.60 to 2.93 Å, 2 La at 2.82 to 2.93 Å and 8 O at 2.87 to 3.16 Å, where O had 2 Nb at 1.87 to 2.95 Å, 2 La at 2.51 Å and 8 O at 2.85 to 3.15 Å, and lies 0.4 Å off the site, and one Nb atom has moved 1.1 Å away from the defect's site.", "At a charge of 0 the defect can capture a hole from the valence-band top, which frees 4.27 eV. The atoms then move, by 2.6 amu^½ Å in mass-weighted distance, and give 0.99 eV to phonons, so the emission peaks at 3.28 eV. Of that relaxation, 0.32 eV is the correction for the cell's size, mostly for the ions' polarisation beyond it. The motion and its forces are only those within the cell. By the forces that set off that motion, the phonons' mean energy is 69 meV, and so the Huang–Rhys factor is 14. That makes the band 0.62 eV wide at half its height in the cold, and 0.66 eV at 300 K. The two states' parabolas cross 2.7 eV up, which is the classical barrier to capture without light. Any error in HSE06's gap passes into these energies. Stiff modes rule the phonons' mean energy, so the Huang–Rhys factor is a lower bound. The hole is taken from its band's edge, though by this method it first traps itself in this crystal, by 0.49 eV, which would lower the zero-phonon line by as much. In our tests in GaN, this method's emission peaks were 0.15 to 0.9 eV too low.", "At a charge of −2, but for the move of the conduction-band bottom to HSE06's, electrons are bound hardly more deeply than in the perfect crystal, if at all, and may lie on the host. So that charge isn't counted. Whether a charge more negative than 0 is stable isn't known, since that turns on an energy that this method can't give.", "Cl₂ and O₂ are taken as no richer than at 1000 K and 1 bar, and all else is at 0 K. With the Fermi level less than 2.15 eV above the valence-band top its energy is below zero, so it would form until it had pushed the Fermi level back.", "At one or more charges, the potentials at the distant atoms, on which the correction for the supercell's size is aligned, disagree among themselves. So that correction is unusually uncertain there, and the values that it's likeliest to spoil aren't given."]}, "run_times": {"this_property": ["Our DFT code, r²SCAN single point, 7 runs: from 7 s (12 atoms, 75 k-points) to 78 s (60 atoms, 1 k-point, spin-polarised, charged cell) on 4 vCPUs, summing to 5.4 min.", "Our DFT code, HSE06 single point with band energies (12 atoms, 32 k-points, bands at 4 k-points): 38 s on 16 vCPUs (AMD EPYC).", "Our DFT code, r²SCAN single point with band energies (12 atoms, 128 k-points, bands at 4 k-points): 9 s on 4 vCPUs (AMD EPYC).", "Our DFT code, r²SCAN DFPT Γ-point phonons, permittivity and Born charges with their ground state (12 atoms, 75 k-points, further k-points of its own for the field's response): 29 s on 16 vCPUs (AMD EPYC).", "pydefect, finite-size charge corrections, 18 runs: 2 to 3 s each on 4 vCPUs (AMD EPYC), summing to 48 s.", "Its runs, timed or not, include those on the perfect crystal, and any on an element, but not those behind its hull of competing phases."]}}